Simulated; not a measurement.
{"formula": "Cs2Mg(SeO3)2", "space_group": "R-3m", "property": "band gap", "method": {"name": "HSE06, without phonons or spin–orbit coupling, but for the values that name the coupling", "program": "dft", "known_error": "In our tests on crystals other than halides to which it gave 4 to 6 eV, HSE06 missed 14 measured band gaps by 0.4 eV on average, nearly always too narrow, and 28 edges of absorption by as much, either way."}, "notes": ["HSE06's band edges were sought on its k-mesh, at points where the ground state's bands lie at or near their edges, and where its own levels pointed to a narrower gap. So a place that symmetry doesn't fix is usually taken from those bands, and is only rough.", "Coordinates of k are in the reciprocal axes of the conventional cell."], "structure": {"cell": {"a": 5.641, "c": 21.079}, "sites": [["Cs", "6c", 0, 0, 0.2006], ["Mg", "3a", 0, 0, 0], ["Se", "6c", 0, 0, 0.363], ["O", "18h", 0.1587, 0.8413, 0.6033]], "relaxed_in": "r²SCAN", "starting_structure": "a calculated one, made by putting other elements into a structure from the Materials Project or the Crystallography Open Database and relaxing it with the learned potential PET-OMat"}, "values": {"band_gap_eV": 6.0, "gap_type": "indirect, but nearly direct", "valence_top_at": "zone-boundary point k = (0, 0.5, 1)", "conduction_bottom_at": "near k = (0.29, 0.29, 0)", "least_direct_gap_eV": 6.02, "least_direct_gap_at": "near k = (0.29, 0.33, 0.33)", "band_gap_with_spin_orbit_eV": 6.0}, "ground_state": {"method": "r²SCAN", "program": "dft", "energy_above_hull_meV_per_atom": 0, "band_gap_eV": 5.06, "magnetic_order": "none"}, "notes_on_the_results": {"notes": ["Spin–orbit coupling doesn't change the gap in r²SCAN on this structure, and so is taken not to change HSE06's."]}, "run_times": {"this_property": ["HSE06 single point with band energies (11 atoms, 36 k-points, bands at 5 k-points): 14 s on 16 vCPUs (AMD EPYC).", "r²SCAN+SOC single point with band energies (11 atoms, 4×4×4 k-mesh, with a search for the band edges over many further k-points): 8 s on 16 vCPUs (Intel Xeon).", "Together these used 5.9 vCPU-minutes.", "Of these, the runs added for a study of the band edges with spin–orbit coupling (methods run: r²SCAN+SOC) used 2.1 vCPU-minutes.", "A calculation may also rest on runs that weren't added for it."]}}